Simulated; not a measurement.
{"formula": "AlN", "space_group": "P6_3mc", "property": "vacancy", "of": {"defect": "Al vacancy", "charge": 0}, "method": {"name": "r²SCAN supercell, relaxed in a fixed cell", "program": "dft", "known_error": "In 25 pure metals the vacancy's energy was 0.3 eV from the measured one on average and up to 1.1 eV off, and five vacancies other than O's in compounds with a gap were 0.2 to 1.1 eV too low; no alloy or metallic compound was checked, and of magnetic compounds only two oxides, whose O vacancies were 0.3 and 0.9 eV too high."}, "notes": ["It is in a supercell of 96 atoms that repeats every 10.0 Å.", "In the compound the chemical potential of Al is at most its element's, and wherever it is lower, the vacancy costs less by as much.", "Only the neutral defect was calculated, though in a crystal with a gap a charged one may cost less.", "The remaining notes are on the crystal's structure and ground state.", "The gap in r²SCAN is typically 20 to 30% too narrow, by our tests."], "caution": "Some of these results are doubtful; see the notes after them.", "structure": {"cell": {"a": 3.107, "c": 4.979}, "sites": [["Al", "2b", "1/3", "2/3", 0], ["N", "2b", "1/3", "2/3", 0.3816]], "relaxed_in": "r²SCAN", "starting_structure": "a measured one from the Crystallography Open Database"}, "values": {"formation_energy_with_its_atom_put_in_its_element_eV": 9.57, "the_same_with_no_atom_moved_eV": 10.24, "element_as": "fcc Al (space group Fm-3m)", "change_of_net_moment_muB": 3.0}, "ground_state": {"method": "r²SCAN", "program": "dft", "energy_above_hull_meV_per_atom": 0, "magnetic_order": "none"}, "notes_on_the_results": {"notes": ["Relaxing moves the nearest atoms: 4 N by 0.19 Å outwards on average.", "The crystal's gap in r²SCAN is 4.88 eV, and the vacancy leaves 1.0 electrons in it, about 0.4 eV above the valence band, and 3.0 empty states in it, about 1.5 eV above the valence band.", "Many real oxides, nitrides and halides trap a hole on one or two anions beside a cation's vacancy, and a functional without exact exchange tends to spread it. So such a vacancy's empty levels may lie much deeper in the gap, and nothing here shows that it is a shallow acceptor.", "A learned potential (PET-OMat) gave DFT its first guess, and found no other low minimum by pushing the atoms around this vacancy. Two further starting structures for DFT had a new bond between two of the vacancy's anions. Those gave no clearly lower form. Also relaxed: the same site from a starting structure with bonded anions, 2.77 eV higher (its largest move is N's 0.93 Å, its shortest new contact is N–N at 1.41 Å and its highest filled level lies about 1.2 eV above the valence band).", "The remaining notes are on the crystal's structure and ground state.", "Only estimates put some other structures of this formula higher, so one may still be lower. They rest partly on a stored DFT result in the DFT code's r²SCAN, and partly on structures that a learned potential relaxed, and DFT didn't."]}, "run_times": {"this_property": ["The learned potential PET-OMat, relaxations of a supercell with a vacancy (95 atoms, 1 defect position): 51 s on 16 vCPUs (Intel Xeon).", "r²SCAN relaxation in a fixed cell, 7 runs (2×2×2 k-mesh): from 17 s (96 atoms, 5 steps) to 58 s (95 atoms, spin-polarised, 5 steps) on 16 vCPUs (AMD EPYC), summing to 4.3 min.", "r²SCAN single point, 10 runs (95 atoms, spin-polarised): from 21 s (2×2×2 k-mesh) to 49 s (3×3×3 k-mesh) on 16 vCPUs (AMD EPYC), summing to 5.2 min.", "r²SCAN single point, 2 runs (4 atoms): 4 s (192 k-points) and 4 s (648 k-points) on 4 vCPUs (AMD EPYC).", "Together these used 2.8 vCPU-hours.", "Its runs, timed or not, include those on the perfect crystal, but not any shared ones behind its element's energy."]}}